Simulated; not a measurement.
{"formula": "Cs8Ga11", "space_group": "R-3c", "property": "magnetic ground state among collinear orders", "method": {"name": "r²SCAN", "program": "dft", "known_error": "On metals with no moment on V to Ni or in an f shell in our tests, it told rightly whether a magnet has a net moment or is an antiferromagnet in 4 of 7, gave moments to 7 of 18 that have no magnetic order, and made weak magnets' moments several times too large. Its competing phases and elements may have used any of our builds. Put on one zero, their energies agreed within 0.13 meV per atom in nine of ten, but about one magnetic run in fifty ended in another state."}, "caution": "Some of these results are doubtful; see the notes after them.", "structure": {"cell": {"a": 9.996, "c": 51.077}, "sites": [["Cs", "12c", 0, 0, 0.0781], ["Cs", "36f", 0.0292, 0.4034, 0.3105], ["Ga", "12c", 0, 0, 0.2067], ["Ga", "18e", 0.184, 0, 0.25], ["Ga", "36f", 0.0032, 0.2533, 0.7234]], "relaxed_in": "r²SCAN", "starting_structure": "a calculated one from the Materials Project"}, "values": {"magnetic_order": "ferromagnetic", "kind_of_order_is_decided_in_this_method": false, "net_moment_μB_per_formula_unit": 0.99, "magnetisation_T": 0.016, "list_of_orders": [{"order": "parallel spins", "energy_meV_per_magnetic_atom": 0}, {"order": "no moments", "energy_meV_per_magnetic_atom": 21}]}, "ground_state": {"method": "r²SCAN", "program": "dft", "energy_above_hull_meV_per_atom": 0}, "notes_on_the_results": {"notes": ["By their coarse meshes of k-points, the list's energies can be several meV off.", "The magnetic order is undecided, since a rougher run with opposed spins, which are slight within the atomic spheres, ended near or below parallel spins and wasn't followed up. The values are for the lowest of the other states. The moment lies between the atoms. DFT often gives a metal weak moments that the real one lacks, so this one's may not be real.", "No state is clearly lower than this one, of those found from nine collinear starts. The list's distances and energies, per Cs, are from rougher runs with fewer k-points, on the structure relaxed from parallel spins. With the two compared states relaxed and with the full k-points, the best other state lies 20 meV per Cs higher. Most of the moment lies outside the spheres of the atoms that count as magnetic, so these energies aren't couplings between those atoms' spins. One rougher run, whose opposed spins are slight within the atomic spheres, ended 0.9 meV per Cs below parallel spins, and isn't counted among the other states. So parallel spins may lead by less or not at all.", "It is a half-metal, with its gap in the minority spin."]}}